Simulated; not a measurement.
{"formula": "C11H13N3O3", "space_group": "P-1", "property": "orbital make-up of the electronic states", "method": {"name": "r²SCAN+rVV10, with Löwdin's projections of the states", "program": "our DFT code", "known_error": "In our tests on 61 crystals, our DFT code and VASP agreed within 0.05 eV on a centre and 1 point on a share nine times in ten, but another choice of orbitals often changes a share by 10 to 60% of itself, and typically moves a centre by 0.1 eV, or by 0.3 for an early metal's d and 0.7 for a metal's p."}, "notes": ["Our DFT code projects the states on free atoms' orbitals, made orthogonal by Löwdin's method, and our own script averages over energy, so counts and shares are approximate.", "A shell's centre is the mean energy of the middle 80% of its filled states, over all its element's atoms, and its marks are the means around their 10% and 90% points. Its count includes its share of the bonds, so a formally empty shell has one too.", "What a shell has below the lowest energy that is counted, as in the 2s bands of N, O and F, is left out, so its count can be short.", "Energies are from the valence-band top, and states are counted down to −12 eV. A shell may have gaps between its marks, so its centre is a mean and needn't be a level. Weight in a distant band can pull a mark far out, and the centre too.", "The shares of the highest filled and the lowest empty state are means over any states that are degenerate with them. Those within 0.3 eV can differ, since a flatter band nearby can outweigh that state.", "The rest of the states lies in shells that aren't named, such as most elements' outer s, or in no orbital, as between the atoms.", "The remaining notes are on the crystal's structure and ground state.", "In a crystal of molecules, the gap in r²SCAN+rVV10 was typically 35 to 45% narrower than by G₀W₀ in our tests."], "structure": {"cell": {"a": 6.391, "b": 7.256, "c": 11.983, "alpha": 99.3, "beta": 97.42, "gamma": 89.5}, "sites": [["C", "2i", 0.0616, 0.2038, 0.4575], ["C", "2i", 0.0577, 0.2903, 0.5693], ["C", "2i", 0.1255, 0.5433, 0.2736], ["C", "2i", 0.1323, 0.6504, 0.3924], ["C", "2i", 0.1246, 0.825, 0.6174], ["C", "2i", 0.2957, 0.2566, 0.9241], ["C", "2i", 0.2808, 0.8964, 0.1954], ["C", "2i", 0.319, 0.6813, 0.4671], ["C", "2i", 0.3149, 0.7679, 0.5791], ["C", "2i", 0.3837, 0.7122, 0.1818], ["C", "2i", 0.4388, 0.3538, 0.8664], ["H", "2i", -0.0087, 0.585, 0.2179], ["H", "2i", 0.0545, 0.2971, 0.0106], ["H", "2i", 0.1068, 0.3938, 0.2729], ["H", "2i", 0.211, 0.1574, 0.4298], ["H", "2i", 0.203, 0.3125, 0.6279], ["H", "2i", 0.1114, 0.8827, 0.1674], ["H", "2i", 0.1529, 0.8997, 0.9357], ["H", "2i", 0.1228, 0.8911, 0.7052], ["H", "2i", 0.204, 0.6896, 0.8995], ["H", "2i", 0.301, 0.9597, 0.2853], ["H", "2i", 0.35, 0.9887, 0.1467], ["H", "2i", 0.4677, 0.6342, 0.4384], ["H", "2i", 0.4593, 0.7867, 0.6382], ["O", "2i", 0.0881, 0.7751, 0.9187], ["O", "2i", 0.1521, 0.3662, 0.9674], ["O", "2i", 0.3108, 0.0891, 0.9281], ["N", "2i", 0.3139, 0.5621, 0.2204], ["N", "2i", 0.4383, 0.4127, 0.1988], ["N", "2i", 0.4127, 0.5361, 0.8537]], "relaxed_in": "r²SCAN+rVV10", "starting_structure": "a measured one from the Crystallography Open Database"}, "values": {"filled_shells": {"C 2p": {"electrons_per_atom": 2.8, "centre_eV": -4.36, "lower_mark_eV": -8.8, "upper_mark_eV": -0.4}, "H 1s": {"electrons_per_atom": 0.6, "centre_eV": -5.17, "lower_mark_eV": -8.9, "upper_mark_eV": -2.3}, "O 2p": {"electrons_per_atom": 4.8, "centre_eV": -3.52, "lower_mark_eV": -7.8, "upper_mark_eV": -0.8}, "N 2p": {"electrons_per_atom": 3.1, "centre_eV": -4.14, "lower_mark_eV": -9.5, "upper_mark_eV": -0.9}}, "shares_within_0.3_eV_of_the_valence_band_top_percent": {"C 2p": 95, "H 1s": 2, "N 2p": 1, "O 2p": 1, "the rest": 1}, "shares_within_0.3_eV_of_the_conduction_band_bottom_percent": {"C 2p": 41, "N 2p": 33, "O 2p": 20, "H 1s": 1, "the rest": 4}, "shares_of_the_highest_filled_state_percent": {"C 2p": 92, "H 1s": 4, "N 2p": 2, "O 2p": 1, "the rest": 1}, "shares_of_the_lowest_empty_state_percent": {"C 2p": 41, "N 2p": 34, "O 2p": 20, "H 1s": 1, "the rest": 4}}, "ground_state": {"method": "r²SCAN+rVV10", "program": "our DFT code", "energy_above_hull_meV_per_atom": 203, "magnetic_order": "none"}, "notes_on_the_results": {"notes": ["The remaining notes are on the crystal's structure and ground state.", "Its volume ends 9% smaller than in the measured structure from which it began. The calculation leaves out thermal and zero-point expansion."]}, "run_times": {"this_property": ["Our DFT code, r²SCAN+rVV10 single point with density of states (60 atoms, 48 k-points, 360-point k-mesh for the density of states): 2.1 min on 16 vCPUs (Intel Xeon)."]}}